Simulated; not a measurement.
{"formula": "HfGe2O6", "space_group": "C2/c", "property": "doping limits", "method": {"name": "r²SCAN supercells of the charged native defects, at one k-point, corrected for their size, and set against HSE06's band edges", "program": "VASP 6.6.1, with our DFT code for the band edges and the permittivity, and pydefect 0.10.1 for the correction", "known_error": "Where two crystals' limits differed by 0.75 eV or more, the one with the lower value had reached the higher measured carrier density in 26 of 26 p-type pairs, mostly against three oxides, and 36 of 47 n-type ones, and in wide gaps the limits can be too hopeful by 0.7 eV or more."}, "notes": ["The limits are from vacancies of Hf, Ge and O; interstitial Hf, Ge and O; the antisites O on Hf, O on Ge, Hf on O, Ge on O and Ge on Hf. Net charges are in brackets, with any spin. With its electrons paired, each is taken at its usual charges, or, if it has none, at growing charges of both signs, up to one that is too great for it, and beyond 4 only as far as its ions' full charges lead. Unpaired electrons are tried where one of those states has a level for them. A listed state needn't be the defect's stable one anywhere in the gap, and at a high charge may include carriers that the host traps beside it. The supercell has 72 atoms, and its images lie 10.2 Å apart. There, at one mean-value k-point, away from Γ, VASP relaxed 108 defect structures with PBEsol, and then, with r²SCAN, each defect's best at each charge that it held. A relaxation stops, often at its first step in the second functional, once it is predicted to gain under 4 meV more in the first or 8 meV in the second, and that gain is counted. One that runs out of steps may have up to 50 meV left. The size correction (after Kumagai and Oba) uses a static permittivity of 7.5 to 9.1 by axis.", "A limit is the Fermi level at which the first of these native defects costs nothing, and says nothing of whether a dopant dissolves or is shallow.", "The remaining notes are on the crystal's structure and ground state.", "The gap in r²SCAN is typically 20 to 30% too narrow, by our tests."], "caution": "Some of these results are doubtful; see the notes after them.", "values": {"host_band_gap_eV": 5.96, "p_type_limit_above_valence_band_eV": 1.83, "n_type_limit_below_conduction_band_eV": 0.53, "growth_for_these_limits": "the best for each doping", "are_only_lower_bounds": true}, "structure": {"cell": {"a": 10.187, "b": 9.296, "c": 5.649, "beta": 109.46}, "sites": [["Hf", "4e", 0, 0.107, 0.25], ["Ge", "8f", 0.2012, 0.417, 0.2505], ["O", "8f", 0.1147, 0.0627, 0.6298], ["O", "8f", 0.134, 0.4913, 0.953], ["O", "8f", 0.1456, 0.2405, 0.2303]], "relaxed_in": "r²SCAN", "starting_structure": "a calculated one from the Alexandria database"}, "ground_state": {"method": "r²SCAN", "program": "our DFT code", "energy_above_hull_meV_per_atom": 63, "magnetic_order": "none"}, "notes_on_the_results": {"notes": ["Aligned by the mean electrostatic potential, HSE06's valence-band top lies 0.82 eV below r²SCAN's, and its conduction-band bottom 0.38 eV above r²SCAN's, whose gap is 4.76 eV with the supercell's settings. These values leave out spin–orbit coupling, which hardly changes the ground state's gap. HSE06 can make a gap this wide too narrow, and both limits too hopeful. In our tests the limits were up to 0.7 eV too hopeful in main-group oxides and nitrides, and the gaps fell shortest in salts, while those of titanates and a tantalate were about right. The chemical potentials are bounded by the crystal's competing phases, calculated in our DFT code with r²SCAN at 0 K, and by O₂ at 1000 K and 1 bar, with free energies from CODATA and the NIST-JANAF tables. Any lower form of its own formula is ignored. These energies put the crystal 63 meV per atom above its competing phases of other formulas, so it is taken as level with them, which narrows the chemical potentials' range or fixes them. No growth is in equilibrium with so unstable a crystal. Its own atoms' chemical potentials are on average 0.06 eV higher than those that are used, and one element's may be many times that, which could shift a limit either way.", "p-type limit: 1.83 eV, counted from the valence-band top into the gap. With the Fermi level there, the O vacancy (2+) costs nothing. This is with chemical potentials, counted from the elements at 0 K, of −9.31 eV for Hf, −3.25 eV for Ge and −1.10 eV for O, in equilibrium with O₂ gas at 1000 K and 1 bar, solid GeO₂ from the Materials Project and solid HfGeO₄ from the Materials Project.", "In that growth, with the Fermi level at the valence-band top, the formation energies, in the order in which the donors would pin it, are −3.65 eV for the O vacancy (2+), −5.13 eV for interstitial Ge (4+), −2.52 eV for interstitial Ge (2+), −3.29 eV for interstitial Ge (3+, spin 1/2), −4.38 eV for Ge on O (4+), −0.09 eV for Ge on O (2+), 6.06 eV for O on Ge (2+), 3.87 eV for Ge on O (+, spin 1/2), 10.45 eV for O on Hf (2+), 6.96 eV for O on Ge (+, spin 1/2) and 8.44 eV for O on Hf (+, spin 3/2). Where a defect costs more at a greater charge, by these energies it never takes that charge with the Fermi level in the gap. For interstitial Hf (4+), a lower form of interstitial Ge (3+, spin 1/2), a lower form of O on Hf (2+), O on Hf (4+), Hf on O (2+), Hf on O (4+), Hf on O (6+), a lower form of Ge on O (4+), Ge on O (6+), Ge on O (3+) and Ge on O (5+) there is only a rough estimate from PBEsol, by which each would pin the Fermi level later. Around the O vacancy (2+), one Ge atom nearby moves 1.4 Å away from the site, and then has 4 O at 1.73 to 1.90 Å, while one other Ge atom moves 0.8 Å away from the site.", "n-type limit: 0.53 eV, counted from the conduction-band bottom into the gap. With the Fermi level there, Ge on Hf (2−) costs nothing. This is with chemical potentials, counted from the elements at 0 K, of −6.06 eV for Hf, 0.00 eV for Ge and −2.73 eV for O, in equilibrium with elemental Ge, solid GeO₂ from the Materials Project and solid HfGeO₄ from the Materials Project.", "In that growth, with the Fermi level at the conduction-band bottom, the formation energies, in the order in which the acceptors would pin it, are −1.06 eV for Ge on Hf (2−), −1.04 eV for interstitial O (2−), −1.38 eV for the Hf vacancy (4−), −0.54 eV for Ge on O (2−), 0.18 eV for Ge on Hf (−, spin 1/2), 1.31 eV for the Hf vacancy (3−, spin 1/2), 1.94 eV for Ge on O (4−), 2.04 eV for O on Hf (4−), 3.22 eV for O on Hf (6−), 3.15 eV for O on Hf (5−, spin 1/2), 0.71 eV for Ge on O (−, spin 1/2), 2.41 eV for Ge on O (3−, spin 1/2), 4.06 eV for O on Hf (3−, spin 1/2), 4.90 eV for O on Ge (3−, spin 1/2), 1.71 eV for interstitial O (−, spin 1/2), 6.30 eV for O on Hf (2−), 7.12 eV for O on Ge (2−), 9.82 eV for O on Hf (−, spin 1/2) and 10.22 eV for O on Ge (−, spin 1/2). Where a defect costs more at a greater charge, by these energies it never takes that charge with the Fermi level in the gap. For the Ge vacancy (4−), O on Ge (4−), O on Ge (6−), Hf on O (2−), Hf on O (4−) and a lower form of Ge on O (4−) there is only a rough estimate from PBEsol, by which each would pin the Fermi level later. Ge on Hf (2−) has 3 O at 2.01 to 2.08 Å, where Hf had 6 O at 1.97 to 2.20 Å (of which 3 O are now 2.54 to 2.70 Å away), and lies 0.3 Å off the site, and one O atom has moved 0.7 Å away from the defect's site.", "The O vacancy (3+), O on Hf (3+), O on Ge (4+) and O on Ge (3+) are left out, since each doesn't hold that charge here, and takes electrons from the valence band or from distant atoms. Whether a defect holds a charge was tested only in PBEsol or r²SCAN, so a state that is left out might be held with the Fermi level between r²SCAN's band edge and HSE06's. A hole or an electron in a wide orbital that is made of a band's own states is taken to move with that band's edge from r²SCAN to HSE06. The formation energies above include that change, which is 1.65 eV for O on Hf (2+).", "A separate study of the O vacancy found a state at a charge of −2 that isn't counted here. In the same growth it would put the n-type limit at 0.77 eV, so the one that is given may be too hopeful."]}, "run_times": {"this_property": ["Our DFT code, r²SCAN single point (18 atoms, 36 k-points): 16 s on 4 vCPUs (Intel Xeon Platinum 8259CL).", "Our DFT code, HSE06 single point (18 atoms, 24 k-points): 44 s on 16 vCPUs (AMD EPYC).", "Our DFT code, r²SCAN single point with band energies (18 atoms, 75 k-points, bands at 4 k-points): 16 s on 4 vCPUs (AMD EPYC).", "Our DFT code, r²SCAN DFPT Γ-point phonons, permittivity and Born charges with their ground state (18 atoms, 36 k-points, further k-points of its own for the field's response): 46 s on 16 vCPUs (AMD EPYC).", "pydefect, finite-size charge corrections, 139 runs: 2 to 4 s each on 4 vCPUs, summing to 6.3 min.", "Its runs, timed or not, include those on the perfect crystal, and any on an element, but not those behind its hull of competing phases."]}}